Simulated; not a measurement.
{"formula": "MgCd3Te4", "space_group": "I-42m", "property": "Seebeck coefficient against doping and temperature", "of": {"carriers": "holes"}, "method": {"name": "Boltzmann equation at a constant relaxation time, on HSE06's bands with spin–orbit coupling, as our own script fitted them to its levels and r²SCAN's", "program": "The DFT code and BoltzTraP2 26.3.1"}, "notes": ["BoltzTraP2 interpolated the bands from 126 k-points that symmetry leaves distinct, and misses further points near the edges by about 1 meV.", "Each mass is that of one parabolic band with as many holes and the same conductivity or Seebeck coefficient.", "The values without an axis are for grains of all orientations side by side.", "While one sign of carrier conducts, the coefficient depends on how the relaxation time changes with energy, and not on its length. The second set of values has scattering in proportion to the density of states, which in doped crystals missed measurements by more, nearly always falling short, and sometimes had the wrong sign.", "The highest power factor is sought among the dopings of 10¹⁷ to 10²¹ per cm³ that give the coefficient the carriers' own sign, and leave the Fermi level within 0.5 eV of the gap.", "Doping only moves the Fermi level in the static crystal's bands, which is crude at 10²¹ per cm³. Phonon drag and polarons are left out, and whether the crystal can be so doped or so heated isn't calculated.", "The remaining notes are on the crystal's structure and ground state.", "The gap in r²SCAN+rVV10 is typically 20 to 30% too narrow, by our tests.", "With spin–orbit coupling a gap in r²SCAN+rVV10 is usually too narrow, so it needn't be nearer the real one than the gap without."], "caution": "Some of these results are doubtful; see the notes after them.", "values": {"net_doping_per_cm3": [1e+18, 1e+19, 1e+20, 1e+21], "seebeck_coefficient_microvolt_per_K": {"300 K": [485, 290, 119, 34], "600 K": [580, 383, 196, 68], "900 K": [638, 440, 249, 97]}, "seebeck_coefficient_with_scattering_by_density_of_states_microvolt_per_K": {"300 K": [429, 238, 80, 11], "600 K": [522, 326, 143, 28], "900 K": [576, 378, 188, 46]}, "seebeck_coefficient_by_axis_microvolt_per_K": {"a": {"300 K": [486, 290, 119, 34], "600 K": [580, 383, 196, 68], "900 K": [638, 440, 248, 96]}, "c": {"300 K": [485, 289, 119, 34], "600 K": [580, 382, 196, 69], "900 K": [639, 441, 249, 100]}}, "conductivity_over_relaxation_time_1e18_per_ohm_m_s": {"300 K": [0.046, 0.46, 4.4, 36], "600 K": [0.044, 0.43, 4.2, 35], "900 K": [0.041, 0.41, 4.0, 34]}, "conductivity_over_relaxation_time_by_axis_1e18_per_ohm_m_s": {"a": {"300 K": [0.046, 0.46, 4.4, 36], "600 K": [0.044, 0.43, 4.2, 35], "900 K": [0.041, 0.41, 4.0, 34]}, "c": {"300 K": [0.046, 0.46, 4.4, 36], "600 K": [0.044, 0.43, 4.2, 35], "900 K": [0.041, 0.41, 4.0, 35]}}, "undoped_seebeck_coefficient_microvolt_per_K": {"900 K": -617}, "undoped_seebeck_coefficient_with_scattering_by_density_of_states_microvolt_per_K": {"900 K": -959}, "undoped_seebeck_coefficient_by_axis_microvolt_per_K": {"a": {"900 K": -620}, "c": {"900 K": -611}}, "undoped_conductivity_over_relaxation_time_1e18_per_ohm_m_s": {"900 K": 9.3e-05}, "undoped_conductivity_over_relaxation_time_by_axis_1e18_per_ohm_m_s": {"a": {"900 K": 9.4e-05}, "c": {"900 K": 9.2e-05}}, "undoped_carriers_of_each_sign_per_cm3": {"900 K": 430000000000000.0}, "fermi_level_below_the_valence_band_top_eV": {"300 K": [-0.08, -0.02, 0.08, 0.33], "600 K": [-0.22, -0.09, 0.05, 0.32], "900 K": [-0.38, -0.2, 0.0, 0.3]}, "conductivity_mass_in_electron_masses": {"300 K": [0.61, 0.61, 0.63, 0.79], "600 K": [0.65, 0.65, 0.67, 0.8], "900 K": [0.69, 0.69, 0.71, 0.82]}, "seebeck_mass_in_electron_masses": {"300 K": [0.94, 0.94, 0.96, 1.1], "600 K": [0.98, 0.98, 1.0, 1.2], "900 K": [1.0, 1.0, 1.0, 1.2]}, "highest_power_factor_over_relaxation_time_1e10_W_per_m_K2_s": {"300 K": 6.3, "600 K": 18, "900 K": 34}, "doping_at_that_power_factor_per_cm3": {"300 K": 8e+19, "600 K": 3e+20, "900 K": 6e+20}, "seebeck_coefficient_at_that_power_factor_microvolt_per_K": {"300 K": 131, "600 K": 128, "900 K": 126}, "gap_of_these_bands_eV": 1.73}, "structure": {"cell": {"a": 6.497, "c": 12.993}, "sites": [["Mg", "2a", 0, 0, 0], ["Cd", "2b", 0, 0, 0.5], ["Cd", "4d", 0, 0.5, 0.25], ["Te", "8i", 0.2472, 0.2472, 0.1237]], "relaxed_in": "r²SCAN+rVV10", "starting_structure": "a calculated one from the Alexandria database"}, "ground_state": {"method": "r²SCAN+rVV10", "program": "dft", "energy_above_hull_meV_per_atom": 2, "magnetic_order": "none"}, "notes_on_the_results": {"notes": ["The bands are r²SCAN's, corrected by a fit to HSE06's own levels at 35 k-points. Near the edges the fit misses a point that is left out of it by about 1 meV, on average.", "The bands have a gap of 1.73 eV, against a gap of 1.43 eV in r²SCAN with spin–orbit coupling.", "Within 0.3 eV of their top, the valence bands have maxima at Γ (one valley, shared by 2 bands).", "The undoped values hang on the gap, and the coefficient above all on the assumption that electrons and holes have the same relaxation time. At 900 K they hold only for a perfect crystal, since a real one's defects can outnumber so few carriers. At 900 K the coefficient can be tens of μV/K off, since the sums count no state over 18 kT from the Fermi level. At 300 and 600 K the gap is too wide for the sums to give them."], "on_the_method": {"known_error": "In our only tests with gaps over 1 eV in r²SCAN, on three oxides and TiCoSb, whose gaps reach 2.2 eV, it fell short of all 14 measured coefficients, typically by a third."}}, "run_times": {"this_property": ["r²SCAN single point, 2 runs (8 atoms): 9 s (32 k-points) and 12 s (147 k-points) on 4 vCPUs (AMD EPYC).", "r²SCAN single point with band energies, 2 runs (8 atoms, 32 k-points): 8 s (bands at 10 k-points) and 14 s (bands at 39 k-points) on 4 vCPUs (AMD EPYC).", "r²SCAN+SOC single point with band energies, 4 runs (8 atoms, 32 k-points): from 13 s (bands at 17 k-points) to 51 s (bands at 70 k-points) on 16 vCPUs, summing to 1.8 min.", "r²SCAN+SOC single point with band energies (8 atoms, 32 k-points, bands at 5 k-points): 24 s on 4 vCPUs (AMD EPYC).", "Gaussian-process model of a hybrid's correction to the bands, 3 runs: 1 to 2 s each on 4 vCPUs (AMD EPYC), summing to 4 s.", "HSE06+SOC single point with band energies, 2 runs (8 atoms, 16 k-points, light settings): 4.4 min (bands at 12 k-points) and 5.7 min (bands at 18 k-points) on 16 vCPUs (AMD EPYC).", "BoltzTraP2, band interpolation and Boltzmann transport (8 atoms, 10 bands, 126 irreducible k-points): 8 s on 4 vCPUs (AMD EPYC).", "BoltzTraP2, band interpolation and search for valleys (8 atoms, 10 bands, 126 irreducible k-points): 7 s on 4 vCPUs (AMD EPYC).", "Together these used 3.3 vCPU-hours."]}}